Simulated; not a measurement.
{"formula": "V2O5", "space_group": "P2_1/c", "property": "dielectric response", "method": {"name": "r²SCAN perturbation theory for the field, and r²SCAN+rVV10 finite displacements for the vibrations, at 0 K", "program": "dft", "known_error": "In our tests against measurements, in r²SCAN, electronic permittivities over 5, in transition metals' compounds, were typically 16% too high (12 crystals), and static ones under 20 in those compounds were 13% off (10, mostly measured at room temperature)."}, "notes": ["The indices and the reflectance, at normal incidence, hold well below the gap and above the vibrations, and the polarisability is by Clausius and Mossotti's relation. A single permittivity is a mean over directions, and the single index and the reflectance follow from the mean electronic permittivity. The principal indices are listed lowest first, and the birefringence is their spread.", "Tensors have x along a and y in the plane of a and b, and a Born tensor is that of the atom at its site's listed position, with a row for each direction of the field. An element's sites are numbered in the structure's order.", "The listed frequencies are harmonic, at Γ and transverse, with each degenerate set given once. Stability away from Γ wasn't calculated.", "The remaining notes are on the crystal's structure and ground state.", "In our tests on thirteen oxides of pentavalent V, the gap in r²SCAN was from 13% narrower than the measured one to 30% wider, and more often wider."], "caution": "The crystal's structure or ground state is in some doubt; see the notes after the results.", "structure": {"cell": {"a": 9.756, "b": 5.182, "c": 7.327, "beta": 112.77}, "sites": [["V", "4e", 0.1111, 0.041, 0.2915], ["V", "4e", 0.3798, 0.7073, 0.2112], ["O", "4e", 0.0444, 0.1425, 0.7226], ["O", "4e", 0.1828, 0.5704, 0.6378], ["O", "4e", 0.2398, 0.479, 1.0226], ["O", "4e", 0.3621, -0.1183, 0.9107], ["O", "4e", 0.4727, 0.479, 0.7888]], "relaxed_in": "r²SCAN+rVV10", "starting_structure": "a calculated one from the Materials Project"}, "values": {"static_permittivity": 17.3, "electronic_permittivity": 5.44, "ionic_permittivity": 11.8, "refractive_index": 2.33, "principal_refractive_indices": [2.218, 2.352, 2.423], "birefringence": 0.205, "reflectance_below_the_gap": 0.16, "electronic_polarisability_Å3_per_formula_unit": 12.2, "static_permittivity_tensor": [[20.4, 0, 3.1], [0, 19.3, 0], [3.1, 0, 12.1]], "electronic_permittivity_tensor": [[5.75, 0, 0.32], [0, 5.53, 0], [0.32, 0, 5.04]], "born_charges_e": [{"site": "V1", "mean": 5.08, "tensor": [[5.4, -1.14, 0.54], [0.7, 4.96, -0.47], [0.72, -0.13, 4.88]]}, {"site": "V2", "mean": 6.2, "tensor": [[6.83, 1.08, 0.08], [-1.43, 6.47, 1.18], [-0.09, 1.47, 5.3]]}, {"site": "O1", "mean": -2.54, "tensor": [[-2.77, -2.63, -0.57], [-2.29, -4.04, -0.78], [-0.7, -0.97, -0.81]]}, {"site": "O2", "mean": -1.89, "tensor": [[-3.06, -1.27, 1.02], [-0.7, -1.1, 0.23], [1.1, 0.71, -1.49]]}, {"site": "O3", "mean": -2.35, "tensor": [[-1.77, -0.73, -2.1], [-0.18, -0.95, -0.6], [-1.66, -1.29, -4.32]]}, {"site": "O4", "mean": -1.69, "tensor": [[-1.64, 0.27, 1.39], [0.05, -0.75, -0.09], [1.1, -0.08, -2.67]]}, {"site": "O5", "mean": -2.82, "tensor": [[-2.99, 2.28, -0.36], [3.13, -4.59, 0.65], [-0.47, 0.54, -0.88]]}], "infrared_active_frequencies_cm-1": [103, 121, 138, 163, 172, 200, 202, 211, 222, 236, 238, 258, 276, 285, 314, 315, 328, 332, 355, 362, 370, 393, 402, 403, 410, 435, 493, 524, 591, 612, 694, 717, 834, 899, 911, 955, 960, 976, 1038], "permittivity_that_each_adds": [0.0, 1.09, 0.01, 0.3, 0.34, 0.28, 0.04, 0.64, 0.0, 0.76, 0.04, 0.1, 0.7, 0.14, 0.12, 0.06, 0.41, 0.39, 0.11, 0.04, 0.54, 0.91, 0.12, 0.41, 0.43, 0.19, 0.14, 0.03, 0.8, 0.02, 0.67, 1.25, 0.64, 0.0, 0.06, 0.0, 0.03, 0.02, 0.0], "other_optical_frequencies_cm-1": [88, 97, 110, 115, 137, 142, 154, 161, 174, 185, 202, 203, 225, 242, 255, 268, 270, 306, 310, 330, 337, 372, 374, 376, 385, 405, 407, 421, 458, 502, 520, 605, 614, 693, 738, 794, 845, 917, 940, 954, 989, 1032], "highest_polar_longitudinal_frequency_cm-1": 1039}, "measured": ["Measured on V2O5 (Pmmn): electronic permittivity 4.", "Measured on V2O5 (layered V2O5 (PDF 41-1426), Pmmn): highest zone-centre phonon 996 cm⁻¹ (powder, operando Raman spectroscopy).", "Measured on V2O5 (Pmmn): refractive index 2.42.", "Measured on V2O5 (Pmmn): static permittivity 13.84.", "Measured on V2O5 (Pmmn): static permittivity 13.8."], "ground_state": {"method": "r²SCAN+rVV10", "program": "dft", "energy_above_hull_meV_per_atom": 39, "magnetic_order": "none"}, "notes_on_the_results": {"notes": ["Of the 11.8 that the ions add to the mean permittivity, 1.25 comes from the vibration at 717 cm⁻¹ (kinetic energy 74% O and 26% V) and 1.09 from that at 121 cm⁻¹ (52% V and 48% O). The polar vibrations' mean frequency, weighted by what each adds and taken over inverse squares, is 255 cm⁻¹.", "The lowest optical vibration's kinetic energy is 54% O and 46% V, and the highest one's 77% O and 23% V.", "The structure's symmetry forbids piezoelectricity.", "The remaining notes are on the crystal's structure and ground state.", "The crystal's relaxation moved far from the starting structure.", "The crystal's strongest bonds, judged by their lengths, formed layers before its relaxation, and now form a three-dimensional network.", "The crystal lies 39 meV per atom above another structure of this formula, one from our own calculations in space group P4/n.", "Another structure of this formula, a measured one (COD 2020756) in space group Pmmn, lies 26 meV per atom below the crystal."]}, "run_times": {"this_property": ["r²SCAN+rVV10 finite-difference Γ-point phonons with their ground state (28 atoms, 50 k-points): 8.4 min on 16 vCPUs (Intel Xeon).", "r²SCAN DFPT permittivity and Born charges with their ground state (28 atoms, 50 k-points, further k-points of its own for the field's response): 46 s on 16 vCPUs (Intel Xeon).", "Together these used 2.5 vCPU-hours."]}}